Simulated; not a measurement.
{"formula": "C16H14O7", "space_group": "P-1", "property": "orbital make-up of the electronic states", "method": {"name": "r²SCAN+rVV10, with Löwdin's projections of the states", "program": "our DFT code", "known_error": "In our tests on 61 crystals, our DFT code and VASP agreed within 0.05 eV on a centre and 1 point on a share nine times in ten, but another choice of orbitals often changes a share by 10 to 60% of itself, and typically moves a centre by 0.1 eV, or by 0.3 for an early metal's d and 0.7 for a metal's p."}, "notes": ["Our DFT code projects the states on free atoms' orbitals, made orthogonal by Löwdin's method, and our own script averages over energy, so counts and shares are approximate.", "A shell's centre is the mean energy of the middle 80% of its filled states, over all its element's atoms, and its marks are the means around their 10% and 90% points. Its count includes its share of the bonds, so a formally empty shell has one too.", "What a shell has below the lowest energy that is counted, as in the 2s bands of N, O and F, is left out, so its count can be short.", "Energies are from the valence-band top, and states are counted down to −12 eV. A shell may have gaps between its marks, so its centre is a mean and needn't be a level. Weight in a distant band can pull a mark far out, and the centre too.", "The shares of the highest filled and the lowest empty state are means over any states that are degenerate with them. Those within 0.3 eV can differ, since a flatter band nearby can outweigh that state.", "The rest of the states lies in shells that aren't named, such as most elements' outer s, or in no orbital, as between the atoms."], "caution": "The crystal's structure or ground state is in some doubt; see the notes after the results.", "structure": {"cell": {"a": 6.548, "b": 9.265, "c": 12.144, "alpha": 78.4, "beta": 78.66, "gamma": 89.45}, "sites": [["C", "2i", 0.0177, 0.3244, 0.091], ["C", "2i", 0.0313, 0.9286, 0.8171], ["C", "2i", 0.0267, 0.0764, 0.8283], ["C", "2i", 0.0914, 0.8935, 0.7089], ["C", "2i", 0.083, 0.1874, 0.733], ["C", "2i", 0.1456, 0.006, 0.6135], ["C", "2i", 0.1444, 0.1543, 0.6234], ["C", "2i", 0.2172, 0.2696, 0.524], ["C", "2i", 0.23, 0.4176, 0.5218], ["C", "2i", 0.3106, 0.5154, 0.4178], ["C", "2i", 0.3195, 0.6755, 0.4224], ["C", "2i", 0.3683, 0.3081, 0.3215], ["C", "2i", 0.3789, 0.4634, 0.319], ["C", "2i", 0.4035, 0.9166, 0.3136], ["C", "2i", 0.443, 0.7027, 0.0321], ["C", "2i", 0.4845, 0.5533, 0.206], ["H", "2i", -0.0174, 0.1013, 0.913], ["H", "2i", 0.0698, 0.3833, 0.0031], ["H", "2i", 0.1245, 0.3495, 0.1437], ["H", "2i", 0.0826, 0.3001, 0.7448], ["H", "2i", 0.0985, 0.7807, 0.6976], ["H", "2i", 0.1402, 0.6461, 0.8741], ["H", "2i", 0.1815, 0.4611, 0.5986], ["H", "2i", 0.1925, 0.9769, 0.5306], ["H", "2i", 0.2473, 0.9573, 0.3149], ["H", "2i", 0.3144, 0.7585, 0.9991], ["H", "2i", 0.4638, 0.9431, 0.3845], ["H", "2i", 0.506, 0.9625, 0.2326], ["H", "2i", 0.4791, 0.3647, 0.0263], ["H", "2i", 0.4448, 0.2187, 0.9557], ["O", "2i", 0.0245, 0.1717, 0.0847], ["O", "2i", 0.2598, 0.7211, 0.5098], ["O", "2i", 0.282, 0.2189, 0.4263], ["O", "2i", 0.3277, 0.4344, 0.8234], ["O", "2i", 0.3502, 0.6106, 0.1412], ["O", "2i", 0.3989, 0.7589, 0.321], ["O", "2i", 0.4245, 0.2479, 0.2411]], "relaxed_in": "r²SCAN+rVV10", "starting_structure": "a measured one from the Crystallography Open Database"}, "values": {"filled_shells": {"C 2p": {"electrons_per_atom": 2.5, "centre_eV": -5.47, "lower_mark_eV": -9.4, "upper_mark_eV": -1.7}, "H 1s": {"electrons_per_atom": 0.7, "centre_eV": -5.64, "lower_mark_eV": -9.5, "upper_mark_eV": -3.0}, "O 2p": {"electrons_per_atom": 4.3, "centre_eV": -4.5, "lower_mark_eV": -8.1, "upper_mark_eV": -1.7}}, "shares_within_0.3_eV_of_the_valence_band_top_percent": {"C 2p": 75, "O 2p": 23, "H 1s": 2, "the rest": 1}, "shares_within_0.3_eV_of_the_conduction_band_bottom_percent": {"C 2p": 70, "O 2p": 26, "H 1s": 1, "the rest": 3}, "shares_of_the_highest_filled_state_percent": {"C 2p": 75, "O 2p": 23, "H 1s": 1, "the rest": 1}, "shares_of_the_lowest_empty_state_percent": {"C 2p": 71, "O 2p": 25, "the rest": 3}}, "ground_state": {"method": "r²SCAN+rVV10", "program": "our DFT code", "energy_above_hull_meV_per_atom": 260, "magnetic_order": "none"}, "notes_on_the_results": {"notes": ["The remaining notes are on the crystal's structure and ground state.", "Its volume ends 9% smaller than in the measured structure from which it began. The calculation leaves out thermal and zero-point expansion.", "In our tests on crystals of molecules, so narrow a gap in r²SCAN+rVV10 was typically 25 to 40% narrower than HSE06's, which may itself be too narrow."]}, "run_times": {"this_property": ["Our DFT code, r²SCAN+rVV10 single point with density of states (74 atoms, 36 k-points, 270-point k-mesh for the density of states): 2.9 min on 16 vCPUs (AMD EPYC)."]}}